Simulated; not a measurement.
{"material": "A free film of zinc blende (F-43m) AlN with (110) faces, 3 layers of cations thick, at its crystal's own lattice, bare", "series": ["A free film of zinc blende (F-43m) AlN with (110) faces, at its crystal's own lattice, bare. What changes is the thickness.", "A free film of a compound in the phase zinc blende (F-43m) with (110) faces, 3 layers of cations thick, at its crystal's own lattice, bare. What changes is the compound."], "method": "Plane-wave PAW DFT in VASP 6.6.1, with static nuclei and a 600 eV cutoff, on a neutral periodic film of Al3N3 with 14 Å of vacuum and a dipole correction. It was cut from the crystal's r²SCAN+rVV10 structure (indexed on a cell of 4.362, 4.362 and 4.362 Å at 90.0°, 90.0° and 90.0°), with a face of 3.085 × 4.362 Å at 90.0°. Energies are on a 4×2 k-mesh that is shifted off Γ. Levels are on a 4×4 one with Γ, which can miss a band's edge, and so are HSE06's energies, as differences from r²SCAN+rVV10's. One-shot HSE06 is HSE06's energy and levels on r²SCAN+rVV10's orbitals, without self-consistency. There is no vibrational energy, substrate or electrode. The learned potential PET-MAD, with an electrostatic term of ours, relaxed 129 arrangements of a face on 1 cut between the layers of cations, with the inside held, and then 10 whole films. With its steps, r²SCAN+rVV10 relaxed 1 structure. No larger cell was searched, and no other phase unless the film fell into it. Every atom was free, with no symmetry. The other functionals' values are single points on that structure and on its crystal's. By our own marks, a film keeps its phase if at most a twentieth of its middle layers' bonds break, as few are new, and as vectors they lie within 0.35 Å of the crystal's on average. A bond that moves by over 1.2 Å counts as broken.", "known_errors": ["r²SCAN+rVV10's bare surface energies, as means over Wulff shapes, against 17 measured on oxides, nearly all by calorimetry on powders: 28% off on average (our mark is 25%), and 7 are too large in size; the changes between them are 79% off (mark 50%), and 37 of 49 go the right way. This missed our marks. The measurements disagree too: monoclinic ZrO2 has 3.45 J/m² by its heat of solution (Radha et al., 2009), and 1.93 by that of adsorbing water (Drazin and Castro, 2015).", "r²SCAN+rVV10's shifts of the outer atoms, against 18 from diffraction on TiO2, Al2O3, MgO and ZnO: 64% off on average (our mark is 40%), and 12 are too large in size; 16 of 18 have the right sign. This missed our marks.", "The crystals' ionisation energies in HSE06, one-shot or self-consistent, against 9 from photoemission on oxides and GaN: 7% off on average (our mark is 10%), and 3 are too large in size; the changes between them are 71% off (mark 50%), and 24 of 27 go the right way. This missed our marks.", "A search with twice the effort, from another seed, found a lower form, by over 0.02 J/m², in 0 of 40 bare films that keep their phase. The largest gain was 0.00 J/m², or 0% of their mean surface energy.", "The records give the forms so found, but a film with no such start may have missed as much.", "In PBEsol, Quantum ESPRESSO's energies for each area differ from VASP's by 1.1% on average, in 82 of our bare films.", "On average over the 39 of our bare AlN films that had both, one-shot HSE06 differs from self-consistent HSE06 by 0.2% in the energy for each area, +0.12 eV (+1.9%) in the ionisation energy and +0.01 eV (+0.3%) in the gap."], "thickness_at_the_crystal's_density_nm": 0.46, "r²SCAN+rVV10_phase": "Of the 4 bonds that its middle has as cut, it has broken 0, and it has made 0 new. As vectors they lie 0.13 Å from the crystal's. The coordination there is 4.0. So it keeps its phase.", "energies": {"about": "The film's energy over that of its crystal, for the area of its two faces, so it's their mean.", "surface_energy_J_per_m2": {"r²SCAN+rVV10": 2.819, "r²SCAN": 2.64, "PBEsol": 2.544, "LDA": 2.685, "one-shot HSE06": 2.554, "HSE06": 2.548, "spread_as_percent_of_the_main_value": 10}, "the_compound's_usual_phase": "wurtzite (P6₃mc)", "the_film's_energy_over_that_phase's_crystal_meV_per_cation": {"r²SCAN+rVV10": 1626.2, "r²SCAN": 1526.2, "PBEsol": 1469.0, "LDA": 1549.0, "one-shot HSE06": 1481.7, "HSE06": 1478.1}, "its_own_crystal's_part_of_that_meV_per_cation": {"r²SCAN+rVV10": 47.6, "r²SCAN": 48.1, "PBEsol": 44.7, "LDA": 45.3, "one-shot HSE06": 51.4, "HSE06": 51.5}}, "r²SCAN+rVV10_stress": {"about": "The film's stress beyond its crystal's, as the mean of its two faces. It's positive where a face would shrink, and x is along the cell's first axis.", "surface_stress_N_per_m": {"xx": -1.52, "yy": 0.88, "xy": 0.01}}, "levels_eV": {"the_top's_vacuum_over_the_bottom's": {"r²SCAN+rVV10": 0.0, "r²SCAN": 0.0, "PBEsol": 0.0, "LDA": 0.0, "HSE06": 0.0}, "about_the_edges": "Against the vacuum beside each face. The film's own edges are its last filled and first empty levels, wherever in the film they lie. The crystal's edges are those of the bulk, placed by the mean potential at the middle layers' cations, so they leave out surface states and confinement.", "the_film's_own_edges": {"r²SCAN+rVV10": {"top": {"ionisation_energy": 5.34, "electron_affinity": 3.31}, "bottom": {"ionisation_energy": 5.33, "electron_affinity": 3.31}, "gap": 2.03}, "one-shot HSE06": {"top": {"ionisation_energy": 5.94, "electron_affinity": 3.16}, "bottom": {"ionisation_energy": 5.94, "electron_affinity": 3.16}, "gap": 2.78}, "HSE06": {"top": {"ionisation_energy": 5.84, "electron_affinity": 3.04}, "bottom": {"ionisation_energy": 5.84, "electron_affinity": 3.04}, "gap": 2.79}}, "the_crystal's_edges": {"r²SCAN+rVV10": {"top": {"ionisation_energy": 6.29, "electron_affinity": 2.4}, "bottom": {"ionisation_energy": 6.29, "electron_affinity": 2.4}, "gap": 3.89}, "one-shot HSE06": {"top": {"ionisation_energy": 6.86, "electron_affinity": 2.39}, "bottom": {"ionisation_energy": 6.86, "electron_affinity": 2.39}, "gap": 4.47}, "HSE06": {"top": {"ionisation_energy": 6.73, "electron_affinity": 2.18}, "bottom": {"ionisation_energy": 6.73, "electron_affinity": 2.18}, "gap": 4.55}}}, "r²SCAN+rVV10_structure": {"about": "Coordinations are Hoppe's effective ones, with their weighted bond lengths. An anion's charge is Bader's, with its hydrogens'. A face's anions are those down to 1.2 Å under its outer layer of cations.", "space_group_within_0.05_A": "Pmm2", "its_cut_leaves_two_like_faces": true, "the_crystal": {"coordination": 4.0, "bond_A": 1.889, "bader_charge_e": 2.41, "anions": ["1 N on 4 cations at 1.89 Å, -2.41 e"]}, "layers_of_cations_from_the_top": {"coordination": [2.9, 4.0, 2.9], "bond_A": [1.81, 1.89, 1.81], "bader_charge_e": [2.34, 2.41, 2.34]}, "spacings_between_them_A": [1.383, 1.384], "their_changes_from_the_crystal's_percent": [-10.3, -10.3], "each_face's_anions_and_any_foreign_ones_inside": {"top": ["1 N on 3 cations at 1.82 Å, -2.34 e"], "bottom": ["1 N on 3 cations at 1.82 Å, -2.34 e"]}, "cell_A": [[3.085, 0.0, 0.0], [0.0, 4.362, 0.0], [0.0, 0.0, 17.1]], "fractional_positions": {"N": "0.4928 0.7564 0.5899; 0.9927 0.2535 0.5000; 0.4929 0.7564 0.4101", "Al": "0.9929 0.9582 0.5809; 0.4928 0.5001 0.5000; 0.9929 0.9582 0.4191"}}, "run_times": ["a crystal's r²SCAN+rVV10 relaxation in VASP, with steps from PET-MAD, 4 runs (2 to 4 atoms): 84 to 162 s each on 8 vCPUs (AMD EPYC).", "a search of the faces with the learned potential PET-MAD, 2 runs (6 atoms): 38 to 87 s each on 16 vCPUs (AMD EPYC, Intel Xeon).", "a film's r²SCAN+rVV10 relaxation in VASP, with steps from PET-MAD (6 atoms): 144 s on 8 vCPUs (AMD EPYC).", "a film's single points in VASP, in r²SCAN+rVV10, r²SCAN, PBEsol and the LDA, with Bader's charges by critic2 (6 atoms): 239 s on 8 vCPUs (AMD EPYC).", "a film's one-shot HSE06 single point in VASP, after one in r²SCAN+rVV10 (6 atoms): 148 s on 8 vCPUs (AMD EPYC).", "a film's HSE06 single point in VASP, after one in r²SCAN+rVV10 (6 atoms): 248 s on 8 vCPUs (AMD EPYC).", "a crystal's single points in VASP, in r²SCAN+rVV10, r²SCAN, PBEsol and the LDA, with Bader's charges by critic2, 3 runs (2 to 4 atoms): 71 to 229 s each on 8 vCPUs (AMD EPYC, Intel Xeon).", "a crystal's one-shot HSE06 single point in VASP, after one in r²SCAN+rVV10, 3 runs (2 to 4 atoms): 40 to 73 s each on 8 vCPUs (AMD EPYC).", "a crystal's HSE06 single point in VASP, after one in r²SCAN+rVV10, 3 runs (2 to 4 atoms): 162 to 259 s each on 16 vCPUs (AMD EPYC, Intel Xeon).", "a crystal's r²SCAN+rVV10 relaxation in VASP, with steps from PET-MAD (8 atoms): 309 s on 16 vCPUs (AMD EPYC)."]}